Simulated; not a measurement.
{"formula": "YHBr3", "space_group": "P2/c", "property": "spin–orbit splittings at the band edges", "method": {"name": "r²SCAN with spin–orbit coupling", "program": "dft", "known_error": "In our tests on 11 semiconductors with no atom heavier than tellurium, r²SCAN's split-off energies were typically 5% under the measured ones (in Carrier and Wei, arXiv:cond-mat/0403409), while its gaps are usually too narrow, and its spin splittings have had only one test against measurement (Sakano et al., arXiv:1205.3005)."}, "notes": ["The bands, and so the gap, were made self-consistent with spin–orbit coupling, with no atom moved.", "The crystal has an inversion, which with time reversal keeps every level twofold, so no band's spins are split.", "The remaining notes are on the crystal's structure and ground state.", "The gap of a halide in r²SCAN+rVV10 is typically 25 to 35% too narrow, by our tests."], "caution": "The crystal's structure or ground state is in some doubt; see the notes after the results.", "structure": {"cell": {"a": 7.096, "b": 7.263, "c": 13.247, "beta": 108.93}, "sites": [["Y", "4g", 0.0002, 0.2514, 0.0875], ["H", "4g", 0.0548, 0.2992, 0.7549], ["Br", "4g", 0.2414, 0.0614, -0.0031], ["Br", "4g", 0.2566, 0.4471, 0.5782], ["Br", "4g", 0.2691, 0.2506, 0.2957]], "relaxed_in": "r²SCAN+rVV10", "starting_structure": "a calculated one from the Alexandria database"}, "values": {"r²SCAN_gap_without_the_coupling_eV": 4.39, "r²SCAN_gap_with_the_coupling_eV": 4.31, "valence_top_at": "Γ", "conduction_bottom_at": "Γ", "valence_spin_splitting_meV": 0, "valence_spin_splitting_coefficient_α_eV_Å": 0, "conduction_spin_splitting_meV": 0, "conduction_spin_splitting_coefficient_α_eV_Å": 0}, "ground_state": {"method": "r²SCAN+rVV10", "program": "dft", "energy_above_hull_meV_per_atom": 59, "magnetic_order": "none"}, "notes_on_the_results": {"notes": ["Without the coupling, neither edge is a threefold level that lies clear of the other bands, so no split-off energy is given.", "The remaining notes are on the crystal's structure and ground state.", "The crystal's relaxation moved far from the starting structure."]}, "run_times": {"this_property": ["r²SCAN single point (20 atoms, 18 k-points): 16 s on 4 vCPUs (Intel Xeon).", "r²SCAN single point (20 atoms, 75 k-points): 11 s on 16 vCPUs (Intel Xeon).", "r²SCAN single point with band energies, 2 runs (20 atoms, 18 k-points): 9 s (bands at 16 k-points) and 20 s (bands at 68 k-points) on 16 vCPUs (Intel Xeon).", "r²SCAN+SOC single point with band energies (20 atoms, 18 k-points, with a search for the band edges over many further k-points): 31 s on 16 vCPUs (Intel Xeon).", "Together these used 20 vCPU-minutes."]}}